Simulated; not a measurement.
{"formula": "MnIn2SnCl6", "space_group": "R-3", "property": "relaxed structure and formation energy", "method": {"name": "r²SCAN+U+rVV10 (U = 1.7 eV on Mn)", "program": "dft", "known_error": "On oxides and halides with a U in our tests, it missed measured formation enthalpies by 0.03 eV per atom and volumes by 2% on average. Its competing phases and elements may have used any of our builds. Put on one zero, their energies agreed within 0.13 meV per atom in nine of ten, but about one magnetic run in fifty ended in another state."}, "notes": ["A learned potential took the relaxation's first steps, and DFT finished it. No distortion of lower symmetry was looked for, except any that an order of spins or orbitals brings, so the crystal may be unstable against one.", "The values with spin–orbit coupling rest on a further run, with no atom moved and the spins started along c. All the others leave it out.", "The hull is built from a list of measured and predicted phases of these elements, in the same method. Most of those were relaxed by a learned potential and then loosely by DFT, which in a few left the potential's cell as it was.", "The energies of the metals with a U, and of O₂, F₂ and Cl₂, each have a shift that is fitted to measured formation enthalpies.", "Our list of phases has no other structure of this formula, so none was compared.", "Its gap is called direct or indirect in the zone of the magnetic cell, which is twice as large as the crystal's primitive cell and folds its bands.", "In our tests on five chlorides and bromides, the gap in r²SCAN with a U was up to 1.5 eV too narrow.", "r²SCAN+U+rVV10 can choose the wrong magnetic order, or give one to a crystal that really has none."], "values": {"formation_energy_eV_per_atom": -1.173, "energy_above_hull_meV_per_atom": 65, "band_gap_eV": 2.68, "gap_is_direct": false, "least_direct_gap_eV": 2.8, "density_g_per_cm3": 3.67, "volume_Å3_per_atom": 27.89, "magnetic_order": "antiferromagnetic", "kind_of_order_is_decided_in_this_method": true, "net_moment_μB_per_formula_unit": 0.0, "formation_energy_with_spin_orbit_eV_per_atom": -1.166, "band_gap_with_spin_orbit_eV": 2.65, "dimensions_of_bonding": 3, "is_polar": false, "nearest_neighbours_Å": {"Mn–Cl": 2.52, "Sn–Cl": 2.81, "In–Cl": 3.2}, "neighbours": {"Mn": "6 Cl at 2.52 Å [MnCl₆ octahedron]", "In": "6 Cl (3 at 3.20 and 3 at 3.24 Å)", "Sn": "6 Cl at 2.81 Å [SnCl₆ octahedron, angles 82 to 98°]", "Cl": "1 Mn at 2.52 Å, 1 Sn at 2.81 Å (Mn–Cl–Sn 154°) and 2 In at 3.20 and 3.24 Å"}, "shortest_distances_of_other_pairs_Å": {"Mn–In": 3.98}, "lowest_mixture_of_other_formulas": [{"formula": "MnInCl3", "space_group": "Pnma", "share_of_atoms": 0.5, "formation_energy_eV_per_atom": -1.373, "structure_is_by_analogy": true}, {"formula": "InCl3", "space_group": "C2/m", "share_of_atoms": 0.4, "formation_energy_eV_per_atom": -1.377, "structure_is_by_analogy": true}, {"formula": "Sn", "share_of_atoms": 0.1}], "energy_above_that_mixture_meV_per_atom": 65}, "structure": {"cell": {"a": 7.529, "c": 17.043}, "sites": [["Mn", "3a", 0, 0, 0], ["In", "6c", 0, 0, 0.2334], ["Sn", "3b", 0, 0, 0.5], ["Cl", "18f", 0.0319, 0.4383, 0.7526]], "relaxed_in": "r²SCAN+U+rVV10 (U = 1.7 eV on Mn)", "before_relaxation": {"source": "a calculated one from the Alexandria database", "space_group": "R-3", "cell": {"a": 7.57, "c": 17.687}, "sites": [["Mn", "3a", 0, 0, 0], ["In", "6c", 0, 0, 0.2266], ["Sn", "3b", 0, 0, 0.5], ["Cl", "18f", 0.0303, 0.4421, 0.7502]]}}, "notes_on_the_results": {"notes": ["Through its 6 Cl, Mn shares faces with 2 In, and corners with 6 In and 6 Sn. Through its 6 Cl, In shares a face with 1 Mn, edges with 3 In and 3 Sn, and corners with 3 Mn. Through its 6 Cl, Sn shares edges with 6 In, and corners with 6 Mn.", "The formation energy is relative to Mn's fitted energy, fcc In, grey Sn and Cl₂'s fitted energy.", "Occupations of the d shells' natural orbitals, out of 1 for each spin, with U = 1.7 eV on Mn: Mn, majority 1.00 × 3, 0.99 × 2 and minority 0.10 × 2, 0.03 × 3."]}, "run_times": {"relaxation_and_ground_state": ["The learned potential PET-OMat, first guess at the structure, which DFT may not use (10 atoms): 7 s on 4 vCPUs (AMD EPYC).", "r²SCAN+U+rVV10 single point, 4 runs (spin-polarised): from 5 s (10 atoms, 3×3×3 k-mesh, light settings) to 13 s (20 atoms, 16 k-points, light settings) on 4 vCPUs (AMD EPYC), summing to 36 s.", "r²SCAN+U+rVV10 single point, 2 runs (20 atoms, 16 k-points, spin-polarised, light settings): 11 to 12 s each on 16 vCPUs.", "r²SCAN+U+rVV10 relaxation, 4 runs (spin-polarised): from 10 s (10 atoms, 50 k-points, 7 steps) to 60 s (20 atoms, 108 k-points, 2 steps) on 16 vCPUs, summing to 1.7 min.", "r²SCAN+U+rVV10 relaxation (20 atoms, 90 k-points, spin-polarised, 2 steps): 2.1 min on 32 vCPUs (AMD EPYC).", "r²SCAN+U+rVV10 single point (20 atoms, 90 k-points, spin-polarised): 2.8 min on 16 vCPUs (Intel Xeon).", "r²SCAN+U+rVV10 single point with band energies, 3 runs (20 atoms, spin-polarised): from 13 s (18 k-points, bands at 11 k-points) to 91 s (108 k-points, bands at 89 k-points) on 16 vCPUs (Intel Xeon), summing to 2.7 min.", "r²SCAN+U+rVV10+SOC single point with band energies (20 atoms, 18 k-points, bands at 11 k-points): 35 s on 16 vCPUs (Intel Xeon).", "Together these used 3.3 vCPU-hours."]}}